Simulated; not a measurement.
{"formula": "LaMoN3", "space_group": "P4mm", "property": "electric field gradients and quadrupole couplings", "method": {"name": "r²SCAN", "program": "dft", "known_error": "In our tests on 74 crystals, 83 quadrupole couplings of various elements lay typically 10% from the measured ones, and within 25% four times in five, though small ones can be far off."}, "notes": ["The gradients are for atoms at rest. Vzz is the tensor's principal value of largest size. A coupling is the size of eQVzz/h, for the isotope's tabulated quadrupole moment Q (Stone, IAEA, INDC(NDS)-0833, 2021). A site's number counts its element's sites in the structure's order."], "caution": "Some of these results are doubtful; see the notes after them.", "values": {"sites": {"La": {"Vzz_1e21_V_per_m2": 7.43, "asymmetry": 0.0, "isotope": "139La", "quadrupole_coupling_size_MHz": 37.0, "highest_NQR_line_MHz": 7.93}, "Mo": {"Vzz_1e21_V_per_m2": 12.7, "asymmetry": 0.0, "isotope": "95Mo", "quadrupole_coupling_size_MHz": 6.75, "highest_NQR_line_MHz": 2.03}, "N1": {"Vzz_1e21_V_per_m2": -2.46, "asymmetry": 0.0, "Vzz_axis": "along c (towards a neighbouring Mo)", "isotope": "14N", "quadrupole_coupling_size_MHz": 1.22, "highest_NQR_line_MHz": 0.913}, "N2": {"Vzz_1e21_V_per_m2": -1.47, "asymmetry": 0.49, "Vzz_axis": "along c", "isotope": "14N", "quadrupole_coupling_size_MHz": 0.724, "highest_NQR_line_MHz": 0.632}}}, "structure": {"cell": {"a": 3.88, "c": 4.55}, "sites": [["La", "1a", 0, 0, 0], ["Mo", "1b", 0.5, 0.5, 0.4558], ["N", "1b", 0.5, 0.5, 0.8427], ["N", "2c", 0.5, 0, 0.3453]], "relaxed_in": "r²SCAN", "starting_structure": "a calculated one from the Materials Project"}, "ground_state": {"method": "r²SCAN", "program": "dft", "energy_above_hull_meV_per_atom": 20, "magnetic_order": "none"}, "notes_on_the_results": {"notes": ["By Löwdin's projections, N1's p orbital along the axis of Vzz holds 1.35 electrons, and the two across it 1.33 each on average; N2's p orbital along the axis of Vzz holds 1.45 electrons, and the two across it 1.34 each on average. These counts move charge from anions to cations, so they compare only between sites with like neighbours, and to about 0.03 electron. In our tests an imbalance of under 0.2 electron followed the gradient poorly.", "At La and Mo, a coarser mesh of k-points may change the gradient by up to a quarter, or by 0.04 × 10²¹ V/m² where it is small.", "The remaining notes are on the crystal's structure and ground state.", "The crystal lies 20 meV per atom above another structure of this formula, one from the Materials Project in space group C2/c."]}, "run_times": {"this_property": ["r²SCAN single point with electric field gradients, 2 runs (5 atoms): 15 s (2,592 k-points) and 28 s (5,780 k-points) on 4 vCPUs (AMD EPYC).", "r²SCAN single point (5 atoms, 1,296 k-points): 17 s on 4 vCPUs (Intel Xeon).", "Together these used 4.0 vCPU-minutes."]}}